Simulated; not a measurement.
{"formula": "MgPuS2", "space_group": "P-3m1", "property": "electric field gradients and quadrupole couplings", "method": {"name": "r²SCAN", "program": "dft", "known_error": "In our tests on 74 crystals, none a known magnet or with a U, 83 quadrupole couplings lay typically 10% from the measured ones, but small ones can be far off, and in four salts with nearly degenerate d orbitals Fe's Mössbauer splittings were mostly 1.6 to 3 times too large."}, "notes": ["The gradients are for atoms at rest. Vzz is the tensor's principal value of largest size. A coupling is the size of eQVzz/h, for the isotope's tabulated quadrupole moment Q (Stone, IAEA, INDC(NDS)-0833, 2021). A site's number counts its element's sites in the structure's order.", "Spin–orbit coupling is left out, which can move the gradients at and beside Pu. In our tests it moved some heavy elements' by next to nothing, and Bi's in Bi₂Se₃ by over half.", "The gradients are those of the magnetic state, whose order, uneven filling of the orbitals or slight distortion can give a site a gradient or an asymmetry that the structure's symmetry forbids. Where it makes a site's atoms differ, the largest is given. An NQR line leaves out the hyperfine field of that order, which would split it.", "The remaining notes are on the crystal's structure and ground state.", "A partly filled 5f shell has several states in r²SCAN, and a calculation can end in one that is up to 0.1 eV per atom above the lowest, with another gap and another ranking of the magnetic orders. In our tests, r²SCAN's volumes for metals with moments on plutonium ran from 6% too small to 10% too large.", "The ground state's moments on plutonium are the spins alone, without the orbital moments that spin–orbit coupling brings. The real moments on plutonium, and their order, may be quite different, and in many such metals they vanish.", "DFT can miss strong correlation in the 5f bands of plutonium, so the real states at the Fermi level may be quite different.", "The ground state's two gaps alone don't show whether spin–orbit coupling has inverted the bands.", "r²SCAN can give a metal moments that are too large, or that the real one lacks, and can choose the wrong order."], "caution": "Some of these results are doubtful; see the notes after them.", "structure": {"cell": {"a": 3.765, "c": 19.542}, "sites": [["Mg", "1a", 0, 0, 0], ["Mg", "2d", "1/3", "2/3", 0.1521], ["Pu", "1b", 0, 0, 0.5], ["Pu", "2d", "1/3", "2/3", 0.6779], ["S", "2c", 0, 0, 0.2265], ["S", "2d", "1/3", "2/3", 0.4108], ["S", "2d", "1/3", "2/3", 0.924]], "relaxed_in": "r²SCAN", "starting_structure": "a calculated one from the Alexandria database"}, "values": {"sites": {"Mg1": {"Vzz_1e21_V_per_m2": 0.11, "asymmetry": 0.0, "Vzz_axis": "along c", "isotope": "25Mg", "quadrupole_coupling_size_MHz": 0.533, "highest_NQR_line_MHz": 0.16}, "Mg2": {"Vzz_1e21_V_per_m2": 0.13, "asymmetry": 0.0, "Vzz_axis": "along c", "isotope": "25Mg", "quadrupole_coupling_size_MHz": 0.632, "highest_NQR_line_MHz": 0.19}, "Pu1": {"Vzz_1e21_V_per_m2": null}, "Pu2": {"Vzz_1e21_V_per_m2": null}, "S1": {"Vzz_1e21_V_per_m2": -0.37, "asymmetry": 0.0, "isotope": "33S", "quadrupole_coupling_size_MHz": 0.615, "highest_NQR_line_MHz": 0.308}, "S2": {"Vzz_1e21_V_per_m2": 0.53, "asymmetry": 0.0, "isotope": "33S", "quadrupole_coupling_size_MHz": 0.894, "highest_NQR_line_MHz": 0.447}, "S3": {"Vzz_1e21_V_per_m2": -1.17, "asymmetry": 0.0, "isotope": "33S", "quadrupole_coupling_size_MHz": 1.96, "highest_NQR_line_MHz": 0.978}}}, "ground_state": {"method": "r²SCAN", "program": "dft", "energy_above_hull_meV_per_atom": 37, "magnetic_order": "ferrimagnetic", "kind_of_order_is_decided_in_this_method": false}, "notes_on_the_results": {"notes": ["In 10²¹ V/m², Vzz comes out as −16.2 (asymmetry 0.00) at Pu1 and −17.4 (asymmetry 0.00) at Pu2. That isn't given as a value, since the f shell may be partly filled, and this calculation can't be relied on for which of its orbitals are filled.", "At S1, S2 and S3, a coarser mesh of k-points may change the gradient by up to a quarter, or by 0.04 × 10²¹ V/m² where it is small.", "The remaining notes are on the crystal's structure and ground state.", "The magnetic order is undecided, since the lowest states are too close to rank with confidence.", "The ground state's bands, in r²SCAN, touch or overlap only slightly, and that functional can close a real gap."]}, "run_times": {"this_property": ["r²SCAN single point with electric field gradients, 2 runs (12 atoms, spin-polarised): 52 s (441 k-points) and 73 s (972 k-points) on 16 vCPUs (Intel Xeon)."]}}